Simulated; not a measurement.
{"material": "Pnma PdSi(011) on R-3m Sb(0001)", "family": "joints between two conductors", "design": {"substrate": "Sb", "film": "PdSi", "fit": 1}, "method": "One abrupt interface between two stoichiometric slabs in vacuum, at 0 K, with the film strained to the substrate. Indices are on the axes of each space group's standard setting. Each crystal was relaxed beforehand in r²SCAN+rVV10 in VASP. The learned potential PET-MAD ranked its faces and endings, and with D3 chose the arrangement, and but for magnetic metals and some other magnets set the film's thinning and inner displacements and each slab's far face, which DFT holds as they are. r²SCAN+rVV10 in our DFT code (PAW, 480 eV, dipole correction) relaxed up to 6 Å on each side of the interface, and the same atoms of each slab alone, for up to three pairs of endings. The values are those of the pair with the highest work of separation less the cost of its two cuts, which is the potential's less what the bare slabs gain in DFT.", "check_against_measurements": {"summary": "The works were compared with published values for 30 pairs. The 6 pairs of solid elements, whose values rest on estimated surface energies, were 0.27 J/m² off (root mean square), but the 24 of a metal on a carbide, nitride or boride, mostly measured as liquid drops and then raised by 28% (the median by which the solid metals' calculated surface energies exceed their liquids' measured surface tensions), were 1.3 J/m² too high on average, and their differences hardly beat predicting none (1.15 against 1.26 J/m²). The work functions of 41 faces, nearly all of elements, were 0.31 eV off, and 0.11 eV too low on average. Works between other compounds, and the distance, are unchecked. About a fifth of the library was added after this comparison: most of its magnets, ordered alloys and semimetals, every crystal of over 24 atoms, and those with Pr, Nd or a noble gas.", "properties": {"work of separation": {"bar": "missed, with an error in a change of 1.18 J/m², against a bar of 0.45 and 1.44 for predicting no change", "least_change_taken_as_resolved": "1.45 J/m²"}, "contact potential": {"bar": "missed, with an error in a change of 0.41 eV, against a bar of 0.30 and 0.82 for predicting no change", "least_change_taken_as_resolved": "0.45 eV"}}}, "warnings": ["Nothing tests how far the two crystals would react in time, or whether this interface could be grown. Other faces, endings or oxygen contents can give very different values."], "caution": "Some of these results are doubtful; see the notes after them.", "substrate": {"formula": "Sb", "space_group": "R-3m", "lattice_lengths_A": [4.33, 4.33, 11.337], "face": "(0001)", "cells_in_the_ending": 1, "outer_planes_before_relaxing": "Sb, Sb at 1.5 Å", "bare_work_function_eV": 4.27}, "film": {"formula": "PdSi", "space_group": "Pnma", "lattice_lengths_A": [5.599, 3.411, 6.148], "face": "(011)", "cells_in_the_ending": 1, "outer_planes_before_relaxing": "Si₂, Pd₂ at 0.8 Å, Pd₂ at 1.1 Å, Si₂ at 1.9 Å", "on_the_relaxed_bare_face": "each element's outermost atom lies at a depth of 0.0 Å for Si and 0.8 Å for Pd", "note": "The lattice lengths are the unstrained crystal's, and the bare levels the strained film's.", "bare_work_function_eV": 4.8}, "fit": "4 cells of PdSi(011) on 10 of Sb(0001), with [100] along [41-50], in 162.3 Å² and 208 atoms; the film is strained by +4.6% and −1.4% in the plane and −1.4% along its normal", "values": {"work_of_separation_J_per_m2": 0.89, "shortest_distance_across_A": 2.61, "contact_potential_eV": 0.54}, "standard_errors": {}, "definitions": {"work_of_separation_J_per_m2": "The energy to part the interface into two relaxed slabs, with the film still strained.", "shortest_distance_across_A": "The shortest distance between an atom of the substrate and one of the film.", "contact_potential_eV": "The film's work function less the substrate's, on the bare faces that join."}, "search": ["the learned potential PET-MAD, with D3's dispersion, relaxed 32 placings, and has a work of separation of 0.95 J/m² for this one", "Sb ends, before relaxing and in one cell of its face, in Sb, Sb at 1.5 Å", "PdSi ends, before relaxing and in one cell of its face, in Si₂, Pd₂ at 0.8 Å, Pd₂ at 1.1 Å, Si₂ at 1.9 Å"], "other_endings": [], "bonding": "shortest distance across 2.61 Å (Si–Sb, the film's atom first); contacts within 1.17 times their covalent radii and 0.7 Å of both atoms' shortest: Si–Sb 5.5 per nm² at 2.61–2.86 Å, Pd–Sb 2.5 per nm² at 2.81–3.06 Å", "structure": {"cell_A": [[-2.165, 11.249, 0.0], [-12.989, -7.499, 0.0], [0.0, 0.0, 38.4]], "symbols": "Sb Sb Sb Sb Sb Sb Sb Sb Sb Sb Sb Sb Sb Sb Sb Sb Sb Sb Sb Sb Sb Sb Sb Sb Sb Sb Sb Sb Sb Sb Sb Sb Sb Sb Sb Sb Sb Sb Sb Sb Sb Sb Sb Sb Sb Sb Sb Sb Sb Sb Sb Sb Sb Sb Sb Sb Sb Sb Sb Sb Sb Sb Sb Sb Sb Sb Sb Sb Sb Sb Sb Sb Sb Sb Sb Sb Sb Sb Sb Sb Si Si Pd Pd Pd Pd Si Si Si Si Pd Pd Pd Pd Si Si Si Si Pd Pd Pd Pd Si Si Si Si Pd Pd Pd Pd Si Si Si Si Pd Pd Pd Pd Si Si Si Si Pd Pd Pd Pd Si Si Si Si Pd Pd Pd Pd Si Si Si Si Pd Pd Pd Pd Si Si Si Si Pd Pd Pd Pd Si Si Si Si Pd Pd Pd Pd Si Si Si Si Pd Pd Pd Pd Si Si Si Si Pd Pd Pd Pd Si Si Si Si Pd Pd Pd Pd Si Si Si Si Pd Pd Pd Pd Si Si Si Si Pd Pd Pd Pd Si Si Si Si Pd Pd Pd Pd Si Si", "substrate_atoms": 80, "positions_from_the_learned_potential_A": [[-10.82, -3.74, 6.59], [-8.66, -2.49, 8.1], [-10.82, -1.25, 10.42], [-8.66, -0.0, 11.91], [-8.66, -2.5, 14.17], [-10.84, -1.26, 15.66], [-10.81, -3.58, 17.76], [-8.69, -2.76, 19.55], [-12.99, 0.01, 6.59], [-10.82, 1.25, 8.1], [-12.98, 2.5, 10.42], [-10.82, 3.75, 11.91], [-10.82, 1.25, 14.17], [-12.98, 2.5, 15.63], [-13.06, 0.11, 18.04], [-11.39, 1.83, 20.06], [-6.49, -3.74, 6.59], [-4.33, -2.49, 8.1], [-6.49, -1.25, 10.42], [-4.33, -0.0, 11.91], [-6.49, 8.75, 14.17], [-6.49, -1.22, 15.67], [-6.52, -3.67, 17.83], [-6.54, 8.72, 19.56], [-8.66, 0.01, 6.59], [-6.49, 1.25, 8.1], [-8.65, 2.5, 10.42], [-6.49, 3.75, 11.91], [-6.49, 1.25, 14.17], [-8.68, 2.49, 15.66], [-8.82, 0.11, 18.95], [-6.25, 1.31, 19.49], [-10.82, 3.75, 6.59], [-8.66, 5.0, 8.1], [-8.65, -5.0, 10.42], [-8.66, 7.5, 11.91], [-8.66, 5.0, 14.17], [-10.82, 6.25, 15.67], [-10.89, 3.74, 17.83], [-8.72, 5.05, 19.17], [-4.33, 0.01, 6.59], [-2.16, 1.25, 8.1], [-4.32, 2.5, 10.42], [-2.16, 3.75, 11.91], [-2.16, 1.25, 14.17], [-4.31, 2.54, 15.74], [-4.34, -0.14, 17.85], [-2.07, 1.17, 19.2], [-6.49, 3.75, 6.59], [-4.33, 5.0, 8.1], [-6.49, 6.25, 10.42], [-4.33, 7.5, 11.91], [-4.33, 5.0, 14.17], [-6.51, 6.24, 15.68], [-6.44, 3.65, 17.75], [-4.39, 4.89, 19.37], [-12.99, -7.49, 6.59], [-10.82, -6.24, 8.1], [-12.98, -5.0, 10.42], [-10.82, -3.75, 11.91], [-12.99, 5.0, 14.17], [-13.02, -5.07, 15.74], [-15.11, 3.62, 17.8], [-10.91, -6.16, 19.2], [-2.16, 3.75, 6.59], [-12.99, -2.49, 8.1], [-2.16, 6.25, 10.42], [-12.99, -0.0, 11.91], [-12.99, -2.5, 14.17], [-2.14, 6.29, 15.76], [-2.13, 3.68, 17.76], [-12.89, -2.43, 19.37], [-4.33, 7.5, 6.59], [-2.16, 8.75, 8.1], [-2.16, -1.25, 10.42], [-2.16, 11.25, 11.91], [-2.16, 8.75, 14.17], [-4.33, 9.97, 15.67], [-4.34, 7.46, 17.92], [-2.3, 8.47, 19.72], [-7.93, 2.62, 31.79], [-11.25, 1.26, 31.81], [-10.22, 3.31, 31.08], [-12.14, -5.58, 31.11], [-13.03, 2.84, 30.82], [-8.99, 0.65, 30.8], [-8.27, 4.6, 30.25], [-11.98, 4.91, 30.27], [-9.34, 2.4, 29.05], [-12.68, 1.1, 29.05], [-11.65, 3.15, 28.32], [-8.66, 6.38, 28.31], [-14.52, 2.74, 28.02], [-10.44, 0.39, 28.04], [-9.76, 4.38, 27.26], [-11.29, -6.48, 27.27], [-10.9, 2.19, 26.21], [-7.22, 1.84, 26.17], [-13.2, 2.95, 25.5], [-10.24, 6.21, 25.4], [-9.05, 3.44, 25.12], [-12.0, 0.2, 25.14], [-11.35, 4.2, 24.42], [-8.0, 5.49, 24.42], [-12.43, 2.02, 23.35], [-8.68, 1.65, 23.2], [-7.64, 3.75, 22.65], [-9.54, -5.37, 22.6], [-10.45, 3.24, 22.4], [-13.44, 0.03, 22.42], [-12.77, 3.87, 21.55], [-9.45, 5.27, 21.65], [-1.98, 9.18, 31.79], [-5.29, 7.82, 31.81], [-4.27, 9.87, 31.08], [-6.19, 0.98, 31.11], [-4.91, -1.85, 30.82], [-3.04, 7.21, 30.8], [-2.32, 11.16, 30.25], [-3.87, 0.23, 30.27], [-3.39, 8.96, 29.05], [-6.73, 7.67, 29.05], [-3.53, -1.53, 28.32], [-0.55, 1.69, 28.31], [-6.4, -1.95, 28.02], [-4.49, 6.95, 28.04], [-1.64, -0.3, 27.26], [-5.34, 0.08, 27.27], [-4.96, 8.77, 26.2], [-14.25, 0.9, 26.18], [-5.07, -1.75, 25.47], [-2.12, 1.52, 25.39], [-3.08, 10.02, 25.12], [-6.07, 6.79, 25.16], [-3.22, -0.48, 24.42], [-12.86, -6.69, 24.4], [-6.49, 8.58, 23.28], [-2.75, 8.22, 23.26], [-14.69, 2.79, 22.6], [-3.61, 1.23, 22.64], [-4.5, 9.82, 22.39], [-7.51, 6.6, 22.35], [-4.65, -0.8, 21.66], [-1.36, 0.63, 21.66], [-6.85, -3.0, 31.79], [-10.16, -4.36, 31.81], [-9.14, -2.32, 31.08], [-13.22, 0.05, 31.11], [-11.95, -2.79, 30.82], [-10.07, 6.27, 30.8], [-7.19, -1.03, 30.25], [-10.9, -0.71, 30.27], [-8.26, -3.23, 29.05], [-11.6, -4.52, 29.05], [-10.57, -2.47, 28.32], [-7.58, 0.75, 28.31], [-13.44, -2.89, 28.02], [-9.36, -5.23, 28.04], [-8.68, -1.24, 27.26], [-12.38, -0.86, 27.27], [-9.83, -3.42, 26.19], [-8.31, 7.47, 26.18], [-12.1, -2.71, 25.42], [-9.14, 0.56, 25.4], [-7.95, -2.17, 25.13], [-10.94, -5.4, 25.12], [-10.23, -1.46, 24.35], [-6.91, -0.12, 24.37], [-11.36, -3.63, 23.17], [-7.65, -3.96, 23.19], [-6.63, -1.86, 22.6], [-10.65, 0.34, 22.62], [-9.42, -2.39, 22.24], [-12.36, -5.66, 22.31], [-11.73, -1.63, 21.63], [-8.45, -0.27, 21.55], [-0.89, 3.56, 31.79], [-4.21, 2.2, 31.81], [-3.19, 4.24, 31.08], [-7.27, 6.61, 31.11], [-6.0, 3.78, 30.82], [-1.96, 1.58, 30.8], [-1.24, 5.54, 30.25], [-4.95, 5.85, 30.27], [-2.31, 3.33, 29.05], [-5.65, 2.04, 29.05], [-4.61, 4.09, 28.32], [-1.63, 7.31, 28.31], [-7.49, 3.68, 28.02], [-3.41, 1.33, 28.04], [-2.72, 5.32, 27.26], [-6.42, 5.71, 27.27], [-3.89, 3.14, 26.19], [-13.18, -4.73, 26.17], [-6.17, 3.87, 25.4], [-3.2, 7.14, 25.45], [-2.0, 4.38, 25.14], [-4.99, 1.16, 25.14], [-4.29, 5.14, 24.39], [-13.95, -1.09, 24.44], [-5.36, 2.96, 23.18], [-1.7, 2.62, 23.16], [-13.65, -2.8, 22.64], [-4.69, 6.92, 22.69], [-3.44, 4.26, 22.33], [-6.4, 0.94, 22.24], [-5.78, 5.01, 21.64], [-2.45, 6.36, 21.55]], "relaxed_positions_A": [[-10.82, -3.74, 6.59], [-8.66, -2.49, 8.1], [-10.82, -1.25, 10.42], [-8.66, 0.0, 11.91], [-8.66, -2.5, 14.17], [-10.84, -1.25, 15.68], [-10.83, -3.59, 17.82], [-8.71, -2.75, 19.59], [-12.99, 0.01, 6.59], [-10.82, 1.25, 8.1], [-12.98, 2.5, 10.42], [-10.82, 3.75, 11.91], [-10.82, 1.25, 14.17], [-12.99, 2.5, 15.65], [-13.05, 0.15, 18.11], [-11.35, 1.82, 20.07], [-6.49, -3.74, 6.59], [-4.33, -2.49, 8.1], [-6.49, -1.25, 10.42], [-4.33, 0.0, 11.91], [-6.49, 8.75, 14.17], [-6.5, -1.22, 15.67], [-6.52, -3.64, 17.86], [-6.53, 8.75, 19.57], [-8.66, 0.01, 6.59], [-6.49, 1.25, 8.1], [-8.65, 2.5, 10.42], [-6.49, 3.75, 11.91], [-6.49, 1.25, 14.17], [-8.66, 2.49, 15.68], [-8.82, 0.1, 18.95], [-6.28, 1.32, 19.52], [-10.82, 3.75, 6.59], [-8.66, 5.0, 8.1], [-8.65, -5.0, 10.42], [-8.66, 7.5, 11.91], [-8.66, 5.0, 14.17], [-10.82, 6.25, 15.69], [-10.89, 3.74, 17.84], [-8.73, 5.07, 19.16], [-4.33, 0.01, 6.59], [-2.16, 1.25, 8.1], [-4.32, 2.5, 10.42], [-2.16, 3.75, 11.91], [-2.16, 1.25, 14.17], [-4.3, 2.54, 15.73], [-4.35, -0.12, 17.88], [-2.07, 1.19, 19.2], [-6.49, 3.75, 6.59], [-4.33, 5.0, 8.1], [-6.49, 6.25, 10.42], [-4.33, 7.5, 11.91], [-4.33, 5.0, 14.17], [-6.5, 6.24, 15.7], [-6.44, 3.67, 17.8], [-4.34, 4.93, 19.38], [-12.99, -7.49, 6.59], [-10.82, -6.24, 8.1], [-12.98, -5.0, 10.42], [-10.82, -3.75, 11.91], [-12.99, 5.0, 14.17], [-13.0, -5.06, 15.73], [-15.14, 3.54, 17.83], [-10.93, -6.2, 19.17], [-2.16, 3.75, 6.59], [-12.99, -2.49, 8.1], [-2.16, 6.25, 10.42], [-12.99, 0.0, 11.91], [-12.99, -2.5, 14.17], [-2.15, 6.28, 15.75], [-2.15, 3.69, 17.75], [-12.9, -2.41, 19.42], [-4.33, 7.5, 6.59], [-2.16, 8.75, 8.1], [-2.16, -1.25, 10.42], [-2.16, 11.25, 11.91], [-2.16, 8.75, 14.17], [-4.32, 10.0, 15.67], [-4.33, 7.5, 17.99], [-2.27, 8.47, 19.81], [-7.9, 2.61, 31.88], [-11.22, 1.25, 31.89], [-10.2, 3.29, 31.16], [-12.11, -5.59, 31.19], [-13.01, 2.83, 30.9], [-8.97, 0.63, 30.89], [-8.24, 4.59, 30.33], [-11.96, 4.9, 30.35], [-9.32, 2.38, 29.14], [-12.66, 1.09, 29.13], [-11.62, 3.14, 28.4], [-8.64, 6.36, 28.39], [-14.5, 2.73, 28.1], [-10.42, 0.38, 28.12], [-9.73, 4.37, 27.34], [-11.27, -6.49, 27.36], [-10.89, 2.14, 26.28], [-7.22, 1.86, 26.25], [-13.17, 2.95, 25.54], [-10.2, 6.18, 25.45], [-9.06, 3.41, 25.2], [-12.02, 0.19, 25.2], [-11.33, 4.21, 24.46], [-7.97, 5.44, 24.48], [-12.43, 2.0, 23.37], [-8.68, 1.64, 23.23], [-7.62, 3.72, 22.67], [-9.52, -5.4, 22.58], [-10.45, 3.23, 22.45], [-13.44, -0.01, 22.49], [-12.75, 3.83, 21.54], [-9.4, 5.24, 21.67], [-1.95, 9.17, 31.88], [-5.27, 7.81, 31.89], [-4.24, 9.86, 31.16], [-6.16, 0.97, 31.19], [-4.89, -1.86, 30.9], [-3.01, 7.2, 30.89], [-2.29, 11.15, 30.33], [-3.84, 0.21, 30.35], [-3.36, 8.95, 29.14], [-6.7, 7.65, 29.13], [-3.51, -1.55, 28.4], [-0.52, 1.68, 28.39], [-6.38, -1.96, 28.1], [-4.46, 6.94, 28.12], [-1.62, -0.31, 27.34], [-5.31, 0.07, 27.36], [-4.95, 8.72, 26.28], [-14.25, 0.92, 26.26], [-5.06, -1.75, 25.51], [-2.07, 1.48, 25.46], [-3.08, 9.99, 25.18], [-6.09, 6.78, 25.21], [-3.21, -0.47, 24.48], [-12.82, -6.76, 24.45], [-6.47, 8.56, 23.32], [-2.74, 8.2, 23.3], [-14.69, 2.75, 22.56], [-3.6, 1.21, 22.66], [-4.5, 9.82, 22.47], [-7.49, 6.57, 22.43], [-4.63, -0.8, 21.69], [-1.35, 0.61, 21.67], [-6.82, -3.02, 31.88], [-10.14, -4.38, 31.89], [-9.12, -2.33, 31.16], [-13.2, 0.03, 31.19], [-11.92, -2.8, 30.9], [-10.05, 6.26, 30.89], [-7.16, -1.04, 30.33], [-10.88, -0.72, 30.35], [-8.24, -3.24, 29.14], [-11.57, -4.53, 29.13], [-10.54, -2.48, 28.4], [-7.56, 0.74, 28.39], [-13.41, -2.9, 28.1], [-9.33, -5.25, 28.12], [-8.65, -1.25, 27.34], [-12.35, -0.87, 27.36], [-9.82, -3.48, 26.26], [-8.32, 7.49, 26.26], [-12.07, -2.71, 25.47], [-9.1, 0.53, 25.44], [-7.97, -2.19, 25.18], [-10.95, -5.41, 25.17], [-10.24, -1.44, 24.41], [-6.88, -0.17, 24.44], [-11.33, -3.66, 23.19], [-7.63, -3.99, 23.21], [-6.61, -1.9, 22.63], [-10.66, 0.33, 22.65], [-9.39, -2.4, 22.32], [-12.35, -5.69, 22.36], [-11.71, -1.64, 21.65], [-8.45, -0.27, 21.59], [-0.87, 3.54, 31.88], [-4.19, 2.19, 31.89], [-3.16, 4.23, 31.16], [-7.24, 6.6, 31.19], [-5.97, 3.76, 30.9], [-1.93, 1.57, 30.89], [-1.21, 5.52, 30.33], [-4.92, 5.84, 30.35], [-2.28, 3.32, 29.14], [-5.62, 2.03, 29.13], [-4.59, 4.08, 28.4], [-1.6, 7.3, 28.39], [-7.46, 3.66, 28.1], [-3.38, 1.32, 28.12], [-2.7, 5.31, 27.34], [-6.4, 5.69, 27.36], [-3.88, 3.08, 26.26], [-13.17, -4.71, 26.25], [-6.14, 3.86, 25.44], [-3.16, 7.11, 25.51], [-2.02, 4.34, 25.22], [-4.99, 1.14, 25.19], [-4.29, 5.16, 24.46], [-13.92, -1.16, 24.5], [-5.34, 2.94, 23.2], [-1.67, 2.59, 23.2], [-13.62, -2.83, 22.66], [-4.67, 6.9, 22.71], [-3.4, 4.24, 22.45], [-6.4, 0.9, 22.3], [-5.73, 4.98, 21.68], [-2.43, 6.32, 21.57]], "largest_force_eV_per_A": 0.017}, "notes_on_the_results": {"warnings": ["Sb has few states at its Fermi level, which its faces, strain or doping can therefore move, and it's calculated without spin–orbit coupling."]}, "run_times": ["structure search with the learned potential PET-MAD and D3 (208 atoms): 271 s on 16 vCPUs (Intel Xeon).", "r²SCAN+rVV10 relaxation of a slab in our DFT code, 3 runs (80 to 208 atoms): 145 to 892 s each on 16 vCPUs (AMD EPYC, Intel Xeon).", "r²SCAN+rVV10 single point of a slab in our DFT code (208 atoms): 740 s on 60 vCPUs (AMD EPYC).", "r²SCAN+rVV10 single point of a slab in our DFT code, 2 runs (80 to 128 atoms): 275 to 411 s each on 16 vCPUs (Intel Xeon)."]}